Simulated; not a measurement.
{"formula": "K3Y3TiSe8", "space_group": "R-3m", "property": "effective masses", "method": {"name": "r²SCAN+rVV10 without spin–orbit coupling or phonons, as the bare bands' conductivity masses, averaged over each edge's carriers at 300 K", "program": "The DFT code and BoltzTraP2 26.3.1", "known_error": "In our tests against HSE06 with spin–orbit coupling, r²SCAN's mean masses were 8% off for the electrons of 12 semiconductors and 13% off for the holes of nine, which were mostly too light."}, "notes": ["A carrier's mass is the harmonic mean over directions.", "The distance to the next band is the least at one k-point, among the states within 0.1 eV of the edge.", "Spin–orbit coupling splits a degenerate valence top, and can make the holes' density-of-states mass lighter.", "The remaining notes are on the crystal's structure and ground state.", "The gap in r²SCAN+rVV10 is typically 20 to 30% too narrow, by our tests."], "values": {"electron_mass_mₑ": 2.3, "electron_masses_by_direction_mₑ": {"in the ab plane": 1.6, "along c": 8.9}, "electron_density_of_states_mass_mₑ": 2.7, "effective_density_of_conduction_states_at_300_K_per_cm3": 1.1e+20, "conduction_bottom_at": "Γ", "distance_to_the_next_conduction_band_eV": 0.04, "hole_mass_mₑ": 0.67, "hole_masses_by_direction_mₑ": {"in the ab plane": 0.46, "along c": 7.0}, "hole_density_of_states_mass_mₑ": 1.6, "effective_density_of_valence_states_at_300_K_per_cm3": 4.9e+19, "valence_top_at": "Γ", "distance_to_the_next_valence_band_eV": 0.0}, "structure": {"cell": {"a": 8.102, "c": 23.09}, "sites": [["K", "9d", 0.5, 0, 0.5], ["Y", "9e", 0.5, 0, 0], ["Ti", "3a", 0, 0, 0], ["Se", "6c", 0, 0, 0.2637], ["Se", "18h", 0.154, 0.846, 0.065]], "relaxed_in": "r²SCAN+rVV10", "starting_structure": "a calculated one from the Alexandria database"}, "ground_state": {"method": "r²SCAN+rVV10", "program": "dft", "energy_above_hull_meV_per_atom": 49, "magnetic_order": "none"}, "notes_on_the_results": {"notes": ["Two bands meet at the valence top, to within 5 meV."]}, "run_times": {"this_property": ["r²SCAN+rVV10 single point with band energies, 6 runs (15 atoms, 25 k-points): from 3 s (bands at 19 k-points) to 27 s (bands at 320 k-points) on 16 vCPUs (AMD EPYC), summing to 93 s.", "BoltzTraP2, band interpolation and Boltzmann transport (15 atoms, 6 bands, 509 irreducible k-points): 12 s on 4 vCPUs (Intel Xeon).", "Together these used 26 vCPU-minutes."]}}